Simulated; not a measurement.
{"formula": "RbMgAsI6", "space_group": "P312", "property": "point defect", "of": {"defect": "interstitial H"}, "method": {"name": "HSE06 supercell at one k-point, with the atoms held where r²SCAN+rVV10 left them after a search in PBEsol, and corrected for its size", "program": "VASP 6.6.1, with our DFT code for the band gap and the permittivities, and pydefect 0.10.1 for the correction", "known_error": "Hydrogen's levels were 0.09 eV from measured ones on average in eight semiconductors, though in wide gaps it came out deep where a shallow state is also seen; it binds localised holes less deeply than our study in r²SCAN, by up to 2 eV in the widest gaps."}, "notes": ["Charges from +1 to −1 were calculated, in a supercell of 54 atoms whose images lie 12.9 Å apart. There, at one mean-value k-point, away from Γ, VASP relaxed ten defect structures with PBEsol, and then, with r²SCAN+rVV10, the best at each charge that the defect held. A relaxation stops, often at its first step in the second functional, once it is predicted to gain under 4 meV more in the first or 8 meV in the second, and that gain is counted. One that runs out of steps may have up to 50 meV left. The size correction (after Kumagai and Oba) uses a static permittivity of 5.6 to 13.1 by axis.", "Only its likeliest places were calculated, so a lower one may have been missed. Only the nearest neighbours are listed, so longer bonds may be left out.", "The remaining notes are on the crystal's structure and ground state.", "The gap of a halide in r²SCAN+rVV10 is typically 25 to 35% too narrow, by our tests.", "With spin–orbit coupling a gap in r²SCAN+rVV10 is usually too narrow, so it needn't be nearer the real one than the gap without."], "caution": "Some of these results are doubtful; see the notes after them.", "structure": {"cell": {"a": 7.432, "c": 7.933}, "sites": [["Rb", "1a", 0, 0, 0], ["Mg", "1d", "1/3", "2/3", 0.5], ["As", "1f", "2/3", "1/3", 0.5], ["I", "6l", 0.3695, 0.003, 0.7104]], "relaxed_in": "r²SCAN+rVV10", "starting_structure": "a calculated one from the Alexandria database"}, "values": {"host_band_gap_eV": 3.22, "stable_charges": [1, -1], "transition_levels": [{"charges": "+1/-1", "above_valence_band_eV": 1.36, "below_conduction_band_eV": 1.86}]}, "ground_state": {"method": "r²SCAN+rVV10", "program": "our DFT code", "energy_above_hull_meV_per_atom": 56, "magnetic_order": "none"}, "notes_on_the_results": {"notes": ["VASP then ran HSE06 on three of the defect's structures and on the perfect cell, with the atoms held. Those are the states that were stable in r²SCAN or might become so, and the hybrid hasn't tested any other charge. The valence-band top is the perfect cell's highest level, moved by r²SCAN's step from its k-point to the true top, and the gap of 3.2 eV is HSE06's by our DFT code. These values leave out spin–orbit coupling, which narrows the ground state's gap by 0.27 eV.", "As the Fermi level rises through the gap, the defect's charge goes from +1 to −1. (+1/−1) lies 1.36 eV above the valence-band top and 1.86 eV below the conduction-band bottom. It takes more than one electron at once (negative U), and there the charge 0 lies 0.51 eV higher.", "Counting from the valence-band top, the study from r²SCAN+rVV10's energies, in the same gap, has (+1/0) unsettled at 1.17 eV; (0/−1) at 1.46 eV. That study's energy at a charge of 0 isn't plain r²SCAN's, whose self-interaction tends to spread a carrier. The trapped hole's energy is taken from its orbital, as calculated in the same structure without that carrier.", "At a charge of +1, it has 1 I at 1.74 Å. At a charge of −1, it has 1 As at 1.55 Å, and 8 I atoms have moved 0.7 to 0.9 Å off their sites.", "With self-interaction taken out, the study in r²SCAN traps a hole 1.46 eV from the valence-band top, at a charge of 0. Methods can differ by half an eV or more on such a carrier, even on one structure.", "At a charge of −1 at least one starting structure didn't settle, or rearranged the whole cell, and is left out.", "HSE06 often makes so wide a gap too narrow, by a few tenths of an eV or, in the widest, by over 2 eV, so levels may lie further from one edge or both than is given, and one just inside the true gap may be missed."]}, "run_times": {"this_property": ["Our DFT code, r²SCAN single point, 2 runs (9 atoms): 11 s (3×3×3 k-mesh) and 23 s (5×5×5 k-mesh) on 4 vCPUs (Intel Xeon).", "Our DFT code, r²SCAN single point with band energies, 4 runs (9 atoms): from 13 s (4×4×4 k-mesh, bands at 4 k-points) to 30 s (3×3×3 k-mesh, bands at 36 k-points) on 4 vCPUs (Intel Xeon), summing to 1.7 min.", "Our DFT code, HSE06 single point with band energies (9 atoms, 3×3×3 k-mesh, bands at 4 k-points): 74 s on 16 vCPUs (Intel Xeon).", "Our DFT code, r²SCAN DFPT Γ-point phonons, permittivity and Born charges with their ground state (9 atoms, 4×4×4 k-mesh, further k-points of its own for the field's response): 75 s on 16 vCPUs (Intel Xeon).", "pydefect, finite-size charge corrections, 21 runs: 2 to 4 s each on 4 vCPUs, summing to 56 s.", "Its runs, timed or not, include those on the perfect crystal, and the semilocal search for the defect's structures."]}}